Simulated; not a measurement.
{"formula": "NiPd6Al", "space_group": "Cmmm", "property": "relaxed structure and formation energy", "method": {"name": "r²SCAN", "program": "dft", "known_error": "On magnetic metals in our tests, it missed measured formation enthalpies by 0.08 eV per atom and volumes by 2% on average. Its competing phases and elements may have used any of our builds. Put on one zero, their energies agreed within 0.13 meV per atom in nine of ten, but about one magnetic run in fifty ended in another state."}, "notes": ["A learned potential took the relaxation's first steps, and DFT finished it. No distortion of lower symmetry was looked for, except any that an order of spins or orbitals brings, so the crystal may be unstable against one.", "The hull is built from a list of measured and predicted phases of these elements, in the same method. Most of those were relaxed by a learned potential and then loosely by DFT, which in a few left the potential's cell as it was.", "In our tests the cohesive energies of 22 transition metals missed by 0.4 eV per atom on average, and a compound carries its elements' errors in proportion.", "The states at the Fermi level are averaged over about 0.1 eV.", "A label such as Pd1 counts that element's sites, in the structure's order.", "The formation energy is relative to ferromagnetic fcc Ni, fcc Pd (ferromagnetic in r²SCAN, unlike the real metal; the moments lower that metal by about 10 meV per Pd atom) and fcc Al.", "Our list of phases has no other structure of this formula, so none was compared.", "r²SCAN can give a metal moments that are too large, or that the real one lacks, and can choose the wrong order."], "values": {"formation_energy_eV_per_atom": -0.297, "energy_above_hull_meV_per_atom": 54, "cohesive_energy_eV_per_atom": 4.4, "band_gap_eV": 0.0, "states_at_fermi_level_per_eV_per_atom": 0.6, "unenhanced_sommerfeld_coefficient_mJ_per_K2_per_mol_of_atoms": 1.41, "density_g_per_cm3": 10.45, "volume_Å3_per_atom": 14.38, "magnetic_order": "antiferromagnetic", "kind_of_order_is_decided_in_this_method": true, "net_moment_μB_per_formula_unit": 0.0, "dimensions_of_bonding": 3, "is_polar": false, "nearest_neighbours_Å": {"Pd–Al": 2.51, "Ni–Pd": 2.57}, "neighbours": {"Ni": "12 Pd (4 at 2.57, 4 at 2.68 and 4 at 2.96 Å) [cuboctahedron]", "Pd1": "2 Ni at 2.68 Å, 2 Al at 2.68 Å and 8 Pd (4 at 2.74 and 4 at 2.81 Å) [cuboctahedron]", "Pd2": "2 Al at 2.51 Å, 9 Pd at 2.71 to 3.04 Å and 2 Ni at 2.96 Å", "Pd3": "2 Ni at 2.57 Å, 8 Pd (2 at 2.71, 2 at 2.73 and 4 at 2.74 Å) and 2 Al at 3.03 Å", "Al": "12 Pd (4 at 2.51, 4 at 2.68 and 4 at 3.03 Å) [distorted cuboctahedron]"}, "shortest_distances_of_other_pairs_Å": {"Ni–Al": 3.7, "Ni–Ni": 4.0, "Al–Al": 4.0}, "lowest_mixture_of_other_formulas": [{"formula": "Pd5Al", "space_group": "Pnma", "share_of_atoms": 0.75, "formation_energy_eV_per_atom": -0.463, "structure_is_from": "the Materials Project"}, {"formula": "NiPd3", "space_group": "P4/mmm", "share_of_atoms": 0.167, "formation_energy_eV_per_atom": -0.023, "structure_is_by_analogy": true}, {"formula": "Ni", "share_of_atoms": 0.083}], "energy_above_that_mixture_meV_per_atom": 54}, "structure": {"cell": {"a": 7.391, "b": 7.785, "c": 3.999}, "sites": [["Ni", "2a", 0, 0, 0], ["Pd", "4e", 0.25, 0.25, 0], ["Pd", "4h", 0.2946, 0, 0.5], ["Pd", "4j", 0, 0.208, 0.5], ["Al", "2b", 0.5, 0, 0]], "relaxed_in": "r²SCAN", "before_relaxation": {"source": "a calculated one from the Alexandria database", "space_group": "Cmmm", "cell": {"a": 7.483, "b": 7.871, "c": 4.008}, "sites": [["Ni", "2a", 0, 0, 0], ["Pd", "4e", 0.25, 0.25, 0], ["Pd", "4h", 0.288, 0, 0.5], ["Pd", "4j", 0, 0.2135, 0.5], ["Al", "2b", 0.5, 0, 0]]}}, "run_times": {"relaxation_and_ground_state": ["The learned potential PET-OMat, first guess at the structure, which DFT may not use (8 atoms): 8 s on 4 vCPUs (AMD EPYC).", "r²SCAN single point, 4 runs (8 atoms): from 11 s (72 k-points, spin-polarised) to 27 s (384 k-points, spin-polarised, light settings) on 4 vCPUs (AMD EPYC), summing to 74 s.", "r²SCAN single point, 9 runs (spin-polarised): from 16 s (16 atoms, 192 k-points, light settings) to 60 s (16 atoms, 384 k-points) on 16 vCPUs, summing to 4.2 min.", "r²SCAN relaxation, 4 runs (spin-polarised): from 14 s (8 atoms, 336 k-points, 5 steps) to 48 s (16 atoms, 168 k-points, 6 steps) on 16 vCPUs (AMD EPYC), summing to 2.2 min.", "r²SCAN single point with band energies (16 atoms, 384 k-points, bands at 271 k-points, spin-polarised): 99 s on 16 vCPUs (AMD EPYC).", "Together these used 2.2 vCPU-hours."]}}